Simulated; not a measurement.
{"formula": "Mg2Pd2InGa", "space_group": "Pmc2_1", "property": "plasma frequency and Fermi velocity", "method": {"name": "r²SCAN", "program": "The DFT code and BoltzTraP2 26.3.1", "known_error": "In our tests on 28 metals, its plasma frequencies missed the measured ones by 13% in the median and were mostly too high, most of all in the magnets Fe and FeSn, at 1.7 and 2.6 times the measured."}, "notes": ["BoltzTraP2 interpolated the bands from 1104 irreducible k-points. The sums over the Fermi surface are at 300 K, without spin–orbit coupling. The plasma frequency is Drude's, unscreened. All electrons are taken to have one mean free path λ, which isn't calculated. Correlations that make electrons heavier are left out."], "structure": {"cell": {"a": 4.226, "b": 8.415, "c": 5.965}, "sites": [["Mg", "2a", 0, 0.2107, 0], ["Mg", "2b", 0.5, 0.0684, 0.2998], ["Pd", "2a", 0, 0.1011, 0.5862], ["Pd", "2b", 0.5, 0.42, 0.0822], ["In", "2a", 0, 0.406, 0.4026], ["Ga", "2b", 0.5, 0.2755, 0.7025]], "relaxed_in": "r²SCAN", "starting_structure": "a calculated one from the Alexandria database"}, "values": {"plasma_frequency_eV": 5.29, "rms_fermi_velocity_1e5_m_per_s": 7.5, "resistivity_times_mean_free_path_1e-16_ohm_m2": 14.1, "lowest_plasma_frequency_eV": 4.38, "highest_plasma_frequency_eV": 6.46, "resistivity_times_mean_free_path_along_best_axis_1e-16_ohm_m2": 10.1, "resistivity_times_mean_free_path_along_worst_axis_1e-16_ohm_m2": 19.5}, "ground_state": {"method": "r²SCAN", "program": "dft", "energy_above_hull_meV_per_atom": 51, "magnetic_order": "none"}, "notes_on_the_results": {"notes": ["The plasma frequency is 6.46 eV along a, 4.81 along b and 4.38 along c, with a root mean square of 5.29. On their own k-mesh, these sums have 0.34 states per eV and atom at the Fermi level.", "The resistivity times λ is 10.1 × 10⁻¹⁶ Ω m² along a, 16.1 along b and 19.5 along c, with a harmonic mean of 14.1."]}, "run_times": {"this_property": ["r²SCAN single point with band energies, 7 runs (12 atoms, 210 k-points): from 15 s (bands at 80 k-points) to 54 s (bands at 1,104 k-points) on 16 vCPUs (AMD EPYC), summing to 4.0 min.", "BoltzTraP2, band interpolation and Boltzmann transport, 4 runs (12 atoms, 7 bands): from 9 s (80 irreducible k-points) to 12 s (1,104 irreducible k-points) on 4 vCPUs (Intel Xeon), summing to 41 s.", "Together these used 67 vCPU-minutes."]}}